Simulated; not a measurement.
{"conductor": "NiAl (CsCl type)", "boundary": "Σ5 (210)[001] symmetric tilt boundary", "disorientation_deg": 36.9, "guest": "Al in place of Ni", "series": ["The resistance that guests add to the Σ5 (210)[001] symmetric tilt boundary of NiAl (CsCl type)", "The resistance that Al adds to conductors' grain boundaries"], "method": "Landauer transmission at zero bias between two semi-infinite perfect crystals, from plane-wave PAW DFT in our DFT code, in r²SCAN, PBEsol and LAK (the meta-GGA of Lebeda, Aschebrock and Kümmel), all on one structure. The junction's potential comes from a slab of 78 atoms, with about 15 Å or more of each crystal, k-points that span 38 Å or more, a Gaussian smearing of 0.1 eV and no search for lower electronic states. Each crystal's potential comes from a bulk run of its own. The plane waves fade out smoothly around 480 eV in r²SCAN, 360 eV in PBEsol and 570 eV in LAK. The conductance per area, G, is averaged over the electrons' energies at 300 K, with the atoms at rest, and is summed over 719 inequivalent k-points in r²SCAN, which the program refined. With G₁ and G₂ the perfect crystals' ballistic conductances, the specific resistance is 1/G − (1/G₁ + 1/G₂)/2, a formula that takes the arriving electrons' directions to be randomised. 1 fΩ m² is 10⁻¹⁵ Ω m². Those sizes and methods are of the cell with 5.45 guests per nm². The clean boundary has the same cutoffs, in its own repeat.", "structure_found_by": "The clean boundary is flat, ordered and at 0 K. 932 trials on interatomic potentials, ranked by the learned potential PET-MAD, proposed its forms, at the crystal's own composition. r²SCAN relaxed the best in a periodic bicrystal, whose boundaries are about 14 Å apart, and this is the lowest that ended soundly, or the simplest that ties with it. It was then set between two perfect crystals at r²SCAN's lattice, which were held at the offset of that bicrystal's grains, and r²SCAN relaxed the 21 Å between them again, in a slab with about 7 Å or more of each. At 1.36 guests per nm², a learned potential proposed the guest's sites, r²SCAN relaxed 5 of them, and the lowest sound one was taken. Each denser cell starts from that site in a smaller repeat, with no new search, so it needn't be the lowest form at its coverage, and whether it would form wasn't calculated. Every cell was relaxed as a bicrystal with guests at one of its two boundaries, whose grains could part and slide, and then between perfect crystals as the clean one was. The guests are an ordered array, and not a random one. The dilute guest had no moment over 0.1 μB, so no cell has spin.", "tests": "On 15 ordered grain boundaries in 11 conductors, 25 Å of each crystal in the slab changed the resistance by at most 0.5%. Relaxing a region about 10 Å thicker around each of those boundaries changed its resistance by at most 2%. As a second code, SIESTA with TBtrans repeated 200 of our smaller ordered boundaries in PBEsol, on the same structures and by the same formula. Of those, 95 had a guest, and 183 were drawn at random. It gave no result on 2 more. Our DFT code's whole resistance differed from SIESTA's by a median 1.3%, and by at most 20%. In seven null tests, in which the guest was the host's own atom in a shaken supercell, the resistance came within 1.5% of the clean boundary's, and our margin for a real change is twice that. Without the refined run, what the guests add in the main method moved by a median 0.2% of the clean boundary's resistance, and by at most 3%, in 51 cells of 19 cases. A null test at copper's coherent twin was then 3.6% off, so without that run the margin is 7% at a boundary that reflects under a tenth.", "lab_check": "We found no usable measurement of what a known amount of an impurity adds to a boundary's resistance. On elemental metals' clean boundaries this method missed its lab check, as in earlier studies, since real polycrystals resisted up to several times as much.", "the_dilute_site": {"about": "In r²SCAN, PBEsol and RPBE, on r²SCAN's structures, scaled to each method's lattice, at a fixed length and at 0 K. A negative energy favours the boundary over the guest's lowest such site in the bulk. In 20 tests, twice the area moved such an energy by about 0.04 eV on average (3 to 6% of the mean size), and by 0.2 eV at most. The lab check above isn't of these energies.", "sort": "in place of Ni", "distance_from_the_boundary's_plane_A": 0.27, "segregation_energy_eV": {"r²SCAN": -1.1, "PBEsol": -1.07, "RPBE": -1.0}}, "by_coverage": [{"guests_per_nm2": 1.36, "guests'_spacing_along_their_rows_and_between_those_A": [8.6, 8.6], "doubts": ["Some of these results are doubtful; see the notes after them."], "results": {"r²SCAN": {"specific_resistance_fOhm_m2": 0.889, "conductance_per_fOhm_m2": 0.5341, "perfect_crystal's_ballistic_conductance_per_fOhm_m2": 1.02, "percent_of_channels_reflected": 47.5, "program's_estimate_of_the_k_sum's_error_in_the_conductance_percent": 0.7}, "PBEsol": {"specific_resistance_fOhm_m2": 0.849, "conductance_per_fOhm_m2": 0.5473, "perfect_crystal's_ballistic_conductance_per_fOhm_m2": 1.02, "percent_of_channels_reflected": 46.5, "program's_estimate_of_the_k_sum's_error_in_the_conductance_percent": 0.7}, "LAK": {"specific_resistance_fOhm_m2": 0.926, "conductance_per_fOhm_m2": 0.523, "perfect_crystal's_ballistic_conductance_per_fOhm_m2": 1.01, "percent_of_channels_reflected": 48.4, "program's_estimate_of_the_k_sum's_error_in_the_conductance_percent": 0.7}}, "clean_boundary's_specific_resistance_fOhm_m2": {"r²SCAN": 0.817, "PBEsol": 0.783, "LAK": 0.851}, "added_resistance_fOhm_m2": {"r²SCAN": 0.072, "PBEsol": 0.066, "LAK": 0.075}, "added_as_percent_of_the_clean": {"r²SCAN": 9, "PBEsol": 8, "LAK": 9}, "agreement": "All 3 methods with a value have it raise the resistance, by 8% to 9%.", "in_r²SCAN": {"guest's_neighbours_within_1.25_times_its_shortest_bonds_A": {"Ni": [2.37, 2.37, 2.73, 2.76, 2.76, 2.76], "Al": [2.58, 2.58, 2.6, 2.71, 2.71, 2.81]}, "widening_over_the_clean_boundary_A": 0.06, "grains'_slide_from_the_start_A": 0.03, "largest_change_in_a_distance_under_3.5_A_from_the_start_A": 0.02, "guest's_Bader_charge_e": "left out, as the program doubted its basins"}, "notes_on_the_results": {"doubts": ["In r²SCAN and PBEsol and LAK this cell or the clean one lacks the second, refined self-consistent run, so their difference is less sure."]}}, {"guests_per_nm2": 2.73, "guests'_spacing_along_their_rows_and_between_those_A": [5.7, 6.4], "doubts": ["Some of these results are doubtful; see the notes after them."], "results": {"r²SCAN": {"specific_resistance_fOhm_m2": 0.983, "conductance_per_fOhm_m2": 0.5091, "perfect_crystal's_ballistic_conductance_per_fOhm_m2": 1.02, "percent_of_channels_reflected": 50.0, "program's_estimate_of_the_k_sum's_error_in_the_conductance_percent": 0.7}, "PBEsol": {"specific_resistance_fOhm_m2": 0.936, "conductance_per_fOhm_m2": 0.5226, "perfect_crystal's_ballistic_conductance_per_fOhm_m2": 1.02, "percent_of_channels_reflected": 48.9, "program's_estimate_of_the_k_sum's_error_in_the_conductance_percent": 0.8}, "LAK": {"specific_resistance_fOhm_m2": 1.02, "conductance_per_fOhm_m2": 0.499, "perfect_crystal's_ballistic_conductance_per_fOhm_m2": 1.01, "percent_of_channels_reflected": 50.8, "program's_estimate_of_the_k_sum's_error_in_the_conductance_percent": 0.7}}, "clean_boundary's_specific_resistance_fOhm_m2": {"r²SCAN": 0.817, "PBEsol": 0.783, "LAK": 0.851}, "added_resistance_fOhm_m2": {"r²SCAN": 0.165, "PBEsol": 0.153, "LAK": 0.168}, "added_as_percent_of_the_clean": {"r²SCAN": 20, "PBEsol": 20, "LAK": 20}, "agreement": "All 3 methods with a value have it raise the resistance, by 20%.", "in_r²SCAN": {"guest's_neighbours_within_1.25_times_its_shortest_bonds_A": {"Ni": [2.39, 2.39, 2.66, 2.82, 2.87, 2.87], "Al": [2.59, 2.6, 2.6, 2.71, 2.71, 2.8]}, "widening_over_the_clean_boundary_A": 0.14, "grains'_slide_from_the_start_A": 0.1, "largest_change_in_a_distance_under_3.5_A_from_the_start_A": 0.28, "guest's_Bader_charge_e": "left out, as the program doubted its basins"}, "notes_on_the_results": {"doubts": ["In r²SCAN and PBEsol and LAK this cell or the clean one lacks the second, refined self-consistent run, so their difference is less sure."]}}, {"guests_per_nm2": 5.45, "guests'_spacing_along_their_rows_and_between_those_A": [2.9, 6.4], "doubts": ["Some of these results are doubtful; see the notes after them."], "results": {"r²SCAN": {"specific_resistance_fOhm_m2": 1.08, "conductance_per_fOhm_m2": 0.4835, "perfect_crystal's_ballistic_conductance_per_fOhm_m2": 1.02, "percent_of_channels_reflected": 52.4, "program's_estimate_of_the_k_sum's_error_in_the_conductance_percent": 0.7}, "PBEsol": {"specific_resistance_fOhm_m2": 1.02, "conductance_per_fOhm_m2": 0.4995, "perfect_crystal's_ballistic_conductance_per_fOhm_m2": 1.02, "percent_of_channels_reflected": 51.1, "program's_estimate_of_the_k_sum's_error_in_the_conductance_percent": 0.7}, "LAK": {"specific_resistance_fOhm_m2": 1.12, "conductance_per_fOhm_m2": 0.4747, "perfect_crystal's_ballistic_conductance_per_fOhm_m2": 1.01, "percent_of_channels_reflected": 53.2, "program's_estimate_of_the_k_sum's_error_in_the_conductance_percent": 0.7}}, "clean_boundary's_specific_resistance_fOhm_m2": {"r²SCAN": 0.817, "PBEsol": 0.783, "LAK": 0.851}, "added_resistance_fOhm_m2": {"r²SCAN": 0.267, "PBEsol": 0.241, "LAK": 0.269}, "added_as_percent_of_the_clean": {"r²SCAN": 33, "PBEsol": 31, "LAK": 32}, "agreement": "All 3 methods with a value have it raise the resistance, by 31% to 33%.", "in_r²SCAN": {"guest's_neighbours_within_1.25_times_its_shortest_bonds_A": {"Ni": [2.46, 2.46, 2.56], "Al": [2.72, 2.72, 2.72, 2.8, 2.86, 2.86, 2.91, 2.91]}, "widening_over_the_clean_boundary_A": 0.49, "grains'_slide_from_the_start_A": 0.64, "largest_change_in_a_distance_under_3.5_A_from_the_start_A": 0.63, "guest's_Bader_charge_e": 0.86}, "notes_on_the_results": {"doubts": ["From its start at the searched site the grains slid by 0.6 Å, and neighbours' distances changed by up to 0.6 Å. So the boundary has changed its form, and the added resistance includes that.", "In r²SCAN and PBEsol and LAK this cell or the clean one lacks the second, refined self-consistent run, so their difference is less sure."]}}], "the_boundary": {"about": "In r²SCAN, for the clean boundary in the periodic bicrystal. A bond joins unlike atoms within 3.1 Å. An atom is disturbed if its neighbours lie, as a root mean square, over a tenth of the shortest bond from their places in either grain.", "lattice_constants_A": [2.864, 2.864, 2.864], "energy_J_m2": 1.189, "excess_volume_A3_per_A2": 0.34, "repeat's_area_A2": 18.3, "the_boundary's_plane_is": "no mirror or glide plane", "disturbed_atoms_per_nm2": 43.6, "net_bonds_missing_per_nm2": 27.3, "shortest_distances_A": {"bicrystal": {"Al–Al": 2.8, "Al–Ni": 2.37, "Ni–Ni": 2.48}, "bulk": {"Al–Al": 2.86, "Al–Ni": 2.48, "Ni–Ni": 2.86}}}, "structure_at_5.45_guests_per_nm2": {"guest's_place_among_the_atoms_between_counted_from_0": 15, "repeat_in_the_plane_A": [[2.8638, 0.0, 0.0], [0.0, 6.4036, 0.0]], "lower_crystal": {"fills_the_heights_below_A": 4.267, "vectors_A": [[2.8638, 0.0, 0.0], [0.0, 6.4036, 0.0], [0.0, -2.5614, 1.2807]], "atoms_A": [["Ni", -0.717, 4.899, 5.228], ["Al", 0.715, 4.259, 7.149]]}, "atoms_between_A": [["Al", 0.715, 2.983, 4.592], ["Ni", 2.147, 4.908, 5.234], ["Al", 0.715, 0.428, 5.87], ["Ni", 2.147, 2.358, 6.519], ["Al", 0.715, 4.266, 7.159], ["Ni", 2.147, 6.185, 7.79], ["Al", 0.715, 1.705, 8.421], ["Ni", 2.147, 3.61, 9.098], ["Al", 0.715, 5.538, 9.705], ["Ni", 2.147, 1.07, 10.32], ["Al", 0.715, 2.978, 11.049], ["Ni", 2.147, 4.902, 11.621], ["Al", 0.715, 0.462, 12.21], ["Ni", 2.147, 2.354, 13.041], ["Al", 0.715, 4.316, 13.591], ["Al", 2.147, 0.267, 14.517], ["Al", 2.147, 2.762, 15.596], ["Ni", 0.715, 0.824, 16.437], ["Al", 2.147, 5.279, 16.951], ["Ni", 0.715, 3.361, 17.533], ["Al", 2.147, 1.481, 18.29], ["Ni", 0.715, 5.945, 18.86], ["Al", 2.147, 4.036, 19.5], ["Ni", 0.715, 2.149, 20.174], ["Al", 2.147, 0.202, 20.796], ["Ni", 0.715, 4.689, 21.417], ["Al", 2.147, 2.765, 22.091], ["Ni", 0.715, 0.829, 22.721], ["Al", 2.147, 5.312, 23.356], ["Ni", 0.715, 3.389, 24.016], ["Al", 2.147, 1.47, 24.64], ["Ni", 0.715, 5.955, 25.287]], "upper_crystal": {"fills_the_heights_above_A": 25.601, "vectors_A": [[-2.8638, 0.0, 0.0], [0.0, -6.4036, 0.0], [0.0, 2.5614, 1.2807]], "atoms_A": [["Ni", 3.579, 2.118, 20.158], ["Al", 2.147, 2.758, 22.079]]}}, "run_times": ["r²SCAN relaxation between two leads, in our DFT code (54 atoms): 8 s on one H200.", "r²SCAN relaxation of a bicrystal and its third vector, in our DFT code, 4 runs (88 to 176 atoms): 36 to 184 s each on 32 vCPUs (AMD EPYC, AMD EPYC 9755, Intel Xeon).", "r²SCAN relaxation between two leads, in our DFT code, 3 runs (54 to 216 atoms): 54 to 257 s each on 32 vCPUs (AMD EPYC, AMD EPYC 9755).", "r²SCAN transmission in our DFT code (312 atoms): 321 s on one H100.", "PBEsol transmission in our DFT code (312 atoms): 278 s on one H100.", "LAK transmission in our DFT code, 2 runs (78 to 312 atoms): 55 to 376 s each on one H100.", "r²SCAN transmission in our DFT code, 3 runs (78 to 156 atoms): 456 to 2,977 s each on 32 vCPUs (AMD EPYC 9755).", "PBEsol transmission in our DFT code, 3 runs (78 to 156 atoms): 381 to 1,455 s each on 32 vCPUs (AMD EPYC, Intel Xeon).", "LAK transmission in our DFT code, 2 runs (78 to 156 atoms): 380 to 5,646 s each on 32 vCPUs (AMD EPYC, AMD EPYC 9755).", "r²SCAN relaxation of a bicrystal and its third vector, in our DFT code, 2 runs (44 atoms): 28 to 119 s each on 16 vCPUs (AMD EPYC 9755, Intel Xeon 6975P-C)."]}